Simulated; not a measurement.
{"formula": "YAlS3", "space_group": "Pnma", "property": "phonon spectrum", "method": {"name": "harmonic phonons by finite displacements in r²SCAN", "program": "The DFT code for the forces and phonopy 4.13 for the interpolation, with our own scripts for the force constants and sums", "known_error": "In our tests of r²SCAN on insulators without moments, the highest optical frequency at Γ, without any longitudinal shift, was typically 1.3% from the measured one (91 crystals) and the entropy at 298 K 1.2% (62), with nine in ten within about 6 and 4%, but one soft polar mode was 30% too low."}, "notes": ["The force constants are from frozen waves at 8 distinct wavevectors, on a superlattice that is at least 12 Å across.", "The LO–TO splitting is from Born charges and ε∞ found by perturbation theory with r²SCAN.", "The optical frequencies at Γ are without the shift of the longitudinal modes.", "The sums over the modes are given whether or not the crystal survives to each temperature, and leave out anharmonicity and thermal expansion.", "An instability between the calculated wavevectors could be missed, as could a weak one to a uniform strain.", "The Debye temperature is that of a Debye spectrum with the same mean frequency, and can lie far from the usual one, which rests on the sound waves.", "The dispersion's lines are in the reciprocal axes of the conventional cell, and run from Γ up to the wave that doubles the primitive cell. A point with * is interpolated, which is least sure for the lowest branches, and can make a real mode imaginary. At ζ = 0 the longitudinal modes have their shift for that direction.", "Wavevectors q are in the reciprocal axes of the conventional cell.", "The remaining notes are on the crystal's structure and ground state.", "The gap in r²SCAN is typically 20 to 30% too narrow, by our tests."], "caution": "The crystal's structure or ground state is in some doubt; see the notes after the results.", "values": {"has_imaginary_modes": false, "highest_frequency_cm-1": 421, "optical_frequencies_at_gamma_cm-1": [61, 98, 102, 105, 110, 112, 115, 126, 140, 143, 147, 147, 148, 156, 162, 180, 185, 191, 194, 195, 196, 199, 200, 202, 208, 210, 217, 226, 228, 229, 235, 235, 246, 251, 251, 261, 266, 274, 294, 300, 306, 311, 317, 319, 321, 325, 339, 340, 342, 343, 346, 351, 354, 356, 356, 367, 377], "highest_longitudinal_frequency_at_gamma_cm-1": 421, "frequencies_at_zone_boundary_cm-1": {"q = (0, 1/2, 0)": [55, 55, 69, 69, 83, 83, 101, 101, 118, 118, 120, 120, 153, 153, 154, 154, 160, 160, 176, 176, 193, 193, 196, 196, 206, 206, 210, 210, 221, 221, 229, 229, 238, 238, 257, 257, 259, 259, 261, 261, 288, 288, 302, 302, 302, 302, 311, 311, 325, 325, 331, 331, 353, 353, 354, 354, 368, 368, 401, 401], "q = (1/2, 1/2, 0)": [65, 65, 65, 65, 96, 96, 96, 96, 114, 114, 114, 114, 162, 162, 162, 162, 186, 186, 186, 186, 192, 192, 192, 192, 205, 205, 205, 205, 227, 227, 227, 227, 261, 261, 261, 261, 265, 265, 265, 265, 286, 286, 286, 286, 299, 299, 299, 299, 327, 327, 327, 327, 337, 337, 337, 337, 395, 395, 395, 395], "q = (0, 0, 1/2)": [68, 68, 74, 74, 81, 81, 94, 94, 113, 113, 124, 124, 148, 148, 171, 171, 172, 172, 195, 195, 195, 195, 203, 203, 209, 209, 217, 217, 220, 220, 231, 231, 233, 233, 238, 238, 251, 251, 256, 256, 276, 276, 277, 277, 301, 301, 326, 326, 330, 330, 337, 337, 349, 349, 358, 358, 370, 370, 396, 396], "q = (0, 1/2, 1/2)": [70, 70, 77, 77, 94, 94, 99, 99, 100, 100, 111, 111, 168, 168, 176, 176, 177, 177, 188, 188, 198, 198, 202, 202, 212, 212, 215, 215, 216, 216, 229, 229, 237, 237, 246, 246, 249, 249, 256, 256, 281, 281, 290, 290, 292, 292, 303, 303, 329, 329, 338, 338, 340, 340, 353, 353, 388, 388, 390, 390], "q = (1/2, 0, 0)": [71, 71, 77, 77, 93, 93, 110, 110, 113, 113, 121, 121, 123, 123, 169, 169, 175, 175, 179, 179, 186, 186, 192, 192, 198, 198, 214, 214, 223, 223, 228, 228, 239, 239, 249, 249, 273, 273, 275, 275, 285, 285, 295, 295, 312, 312, 318, 318, 321, 321, 331, 331, 350, 350, 362, 362, 367, 367, 386, 386], "q = (1/2, 0, 1/2)": [72, 72, 77, 77, 94, 94, 98, 98, 109, 109, 137, 137, 139, 139, 149, 149, 159, 159, 159, 159, 195, 195, 204, 204, 206, 206, 210, 210, 223, 223, 228, 228, 241, 241, 251, 251, 260, 260, 269, 269, 280, 280, 285, 285, 317, 317, 321, 321, 341, 341, 342, 342, 345, 345, 359, 359, 362, 362, 378, 378], "q = (1/2, 1/2, 1/2)": [78, 78, 78, 78, 90, 90, 90, 90, 115, 115, 115, 115, 152, 152, 152, 152, 173, 173, 173, 173, 201, 201, 201, 201, 203, 203, 203, 203, 231, 231, 231, 231, 259, 259, 259, 259, 263, 263, 263, 263, 285, 285, 285, 285, 289, 289, 289, 289, 332, 332, 332, 332, 363, 363, 363, 363, 375, 375, 375, 375]}, "dispersion_cm-1": {"(ζ, 0, 0)": {"ζ = 0": [0, 0, 0, 61, 98, 102, 106, 110, 112, 115, 126, 140, 143, 147, 147, 148, 156, 162, 180, 185, 191, 194, 195, 199, 200, 202, 203, 208, 217, 222, 226, 228, 229, 235, 235, 246, 251, 261, 266, 274, 294, 300, 306, 311, 315, 317, 321, 325, 339, 340, 342, 343, 346, 351, 353, 354, 356, 367, 377, 397], "ζ = 1/4*": [43, 49, 64, 78, 95, 98, 100, 103, 107, 115, 122, 136, 136, 139, 152, 157, 160, 164, 181, 185, 187, 187, 194, 197, 197, 203, 212, 214, 220, 225, 226, 231, 241, 244, 247, 249, 253, 253, 259, 281, 289, 295, 300, 305, 312, 313, 325, 327, 328, 328, 333, 341, 348, 352, 353, 357, 366, 372, 374, 394], "ζ = 1/2": [71, 71, 77, 77, 93, 93, 110, 110, 113, 113, 121, 121, 123, 123, 169, 169, 175, 175, 179, 179, 186, 186, 192, 192, 198, 198, 214, 214, 223, 223, 228, 228, 239, 239, 249, 249, 273, 273, 275, 275, 285, 285, 295, 295, 312, 312, 318, 318, 321, 321, 331, 331, 350, 350, 362, 362, 367, 367, 386, 386]}, "(0, ζ, 0)": {"ζ = 0": [0, 0, 0, 61, 98, 102, 105, 110, 112, 115, 126, 143, 146, 147, 148, 156, 156, 162, 180, 185, 191, 194, 196, 199, 200, 202, 204, 208, 210, 217, 226, 228, 229, 235, 235, 251, 251, 261, 264, 274, 294, 296, 300, 306, 311, 317, 319, 321, 325, 339, 340, 342, 343, 348, 351, 356, 356, 367, 377, 418], "ζ = 1/4*": [28, 37, 53, 66, 93, 93, 94, 109, 113, 117, 123, 134, 148, 150, 150, 157, 160, 167, 173, 182, 190, 193, 194, 199, 202, 208, 209, 209, 212, 218, 223, 228, 234, 236, 244, 253, 254, 260, 263, 269, 296, 297, 299, 305, 306, 313, 313, 316, 319, 332, 334, 335, 348, 350, 356, 357, 359, 369, 386, 414], "ζ = 1/2": [55, 55, 69, 69, 83, 83, 101, 101, 118, 118, 120, 120, 153, 153, 154, 154, 160, 160, 176, 176, 193, 193, 196, 196, 206, 206, 210, 210, 221, 221, 229, 229, 238, 238, 257, 257, 259, 259, 261, 261, 288, 288, 302, 302, 302, 302, 311, 311, 325, 325, 331, 331, 353, 353, 354, 354, 368, 368, 401, 401]}, "(0, 0, ζ)": {"ζ = 0": [0, 0, 0, 61, 98, 102, 105, 110, 112, 115, 126, 140, 143, 147, 147, 151, 156, 162, 185, 191, 194, 195, 196, 199, 200, 202, 208, 210, 217, 226, 228, 229, 235, 235, 240, 246, 251, 257, 261, 266, 274, 294, 300, 306, 311, 317, 319, 321, 326, 339, 340, 342, 346, 351, 354, 356, 356, 367, 377, 421], "ζ = 1/4*": [39, 45, 72, 75, 83, 90, 100, 105, 106, 110, 113, 144, 144, 146, 153, 159, 164, 174, 180, 190, 193, 201, 202, 202, 202, 207, 215, 216, 218, 229, 230, 230, 234, 240, 240, 241, 246, 254, 256, 261, 273, 283, 289, 296, 303, 306, 319, 326, 328, 332, 337, 340, 348, 351, 362, 364, 364, 369, 373, 414], "ζ = 1/2": [68, 68, 74, 74, 81, 81, 94, 94, 113, 113, 124, 124, 148, 148, 171, 171, 172, 172, 195, 195, 195, 195, 203, 203, 209, 209, 217, 217, 220, 220, 231, 231, 233, 233, 238, 238, 251, 251, 256, 256, 276, 276, 277, 277, 301, 301, 326, 326, 330, 330, 337, 337, 349, 349, 358, 358, 370, 370, 396, 396]}}, "density_of_states": {"bin_width_cm-1": 25, "percent_of_modes": [0, 1, 4, 7, 7, 3, 7, 9, 11, 9, 8, 8, 6, 10, 6, 4, 1]}, "mean_frequency_cm-1": 227, "mean_frequency_by_element_cm-1": {"Y": 138, "Al": 257, "S": 247}, "debye_temperature_of_the_mean_frequency_K": 436, "widest_gap_cm-1": 0, "zero_point_energy_meV_per_atom": 42.2, "vibrational_free_energy_meV_per_atom": {"50 K": 42, "100 K": 40, "200 K": 26, "298 K": 3, "600 K": -108, "1000 K": -315}, "vibrational_entropy_J_per_K_mol_atoms": {"50 K": 1.8, "100 K": 7.1, "200 K": 18.2, "298 K": 26.7, "600 K": 43.1, "1000 K": 55.6}, "isochoric_heat_capacity_J_per_K_mol_atoms": {"50 K": 4.2, "100 K": 11.8, "200 K": 19.7, "298 K": 22.3, "600 K": 24.2, "1000 K": 24.7}, "isochoric_specific_heat_at_298_K_J_per_g_K": 0.526, "mean_on_site_force_constant_N_per_m": {"Y": 128, "Al": 118, "S": 127}, "rms_displacement_along_one_axis_at_298_K_Å": {"Y": 0.091, "Al": 0.092, "S": 0.086}, "rms_displacement_along_one_axis_at_0_K_Å": {"Y": 0.042, "Al": 0.054, "S": 0.05}, "rms_displacement_by_axis_at_298_K_Å": {"Y": {"a": 0.079, "b": 0.099, "c": 0.094}, "Al": {"a": 0.098, "b": 0.085, "c": 0.091}, "S": {"a": 0.084, "b": 0.087, "c": 0.086}}}, "structure": {"cell": {"a": 6.794, "b": 9.048, "c": 6.255}, "sites": [["Y", "4c", 0.1012, 0.25, 0.4641], ["Al", "4a", 0, 0, 0], ["S", "4c", 0.4713, 0.25, 0.6239], ["S", "8d", 0.1841, 0.5578, 0.6836]], "relaxed_in": "r²SCAN", "starting_structure": "a calculated one from the Alexandria database"}, "ground_state": {"method": "r²SCAN", "program": "dft", "energy_above_hull_meV_per_atom": 46, "magnetic_order": "none"}, "notes_on_the_results": {"notes": ["The zone's boundary is listed only where a wave doubles the cell. The softest mode there has 49% of its kinetic energy on Y, 39% on S and 12% on Al, and moves the atoms mostly along c. Y moves furthest.", "The spectrum has no gap wider than 6 cm⁻¹.", "The remaining notes are on the crystal's structure and ground state.", "Another structure of this formula, one from Alexandria in space group Ama2, lies 8 meV per atom below the crystal."]}, "run_times": {"this_property": ["r²SCAN single point (20 atoms, 64 k-points): 20 s on 4 vCPUs (AMD EPYC).", "r²SCAN single point, 80 runs: from 6 s (20 atoms, 64 k-points) to 33 s (40 atoms, 32 k-points) on 16 vCPUs (AMD EPYC), summing to 25 min.", "r²SCAN DFPT permittivity and Born charges with their ground state (20 atoms, 36 k-points, further k-points of its own for the field's response): 12 s on 16 vCPUs (AMD EPYC).", "phonopy, phonon spectrum and thermal properties from given force constants (20 atoms): 5 s on 4 vCPUs (Intel Xeon).", "phonopy, phonon density of states from given force constants (20 atoms): 2 s on 4 vCPUs (Intel Xeon).", "phonopy, phonon dispersion from given force constants (20 atoms): 1 s on 4 vCPUs (Intel Xeon).", "Together these used 6.9 vCPU-hours."]}}